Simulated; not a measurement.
{"formula": "ZrW2O8", "space_group": "P2_13", "property": "relaxed structure and ground state", "method": {"name": "PBE", "program": "dft", "in_general": "The crystal is relaxed with density functional theory in a plane-wave PAW code, using PBE, a GGA functional, with spin. DFT starts from a learned potential's guess (PET-MAD or PET-OMat) where that lies near the starting structure, and from the starting structure too where the guess goes far. A few collinear magnetic orders are tried wherever a moment survives, and the relaxation keeps the starting symmetry unless such an order lowers it. All this is at 0 K, for perfectly ordered crystals, without zero-point energy, spin–orbit coupling, a Hubbard U or long-range dispersion forces."}, "values": {"volume_Å3_per_atom": 18.19, "density_g_per_cm3": 4.87, "formation_energy_eV_per_atom": -2.511, "band_gap_eV": 3.66, "least_direct_gap_eV": 3.73, "magnetic_order": "none"}, "structure": {"cell": {"a": 9.285}, "sites": [["Zr", "4a", 0.2511, 0.2511, 0.2511], ["W", "4a", 0.5917, 0.5917, 0.5917], ["W", "4a", 0.8516, 0.8516, 0.8516], ["O", "4a", 0.4845, 0.4845, 0.4845], ["O", "4a", 0.7431, 0.7431, 0.7431], ["O", "12b", 0.0377, 0.8078, 0.8181], ["O", "12b", 0.0443, 0.3032, 0.1874]], "relaxed_in": "PBE", "starting_structure": "a measured one from the Crystallography Open Database", "before_relaxation": {"space_group": "P2_13", "cell": {"a": 9.155}, "sites": [["Zr", "4a", 0.2515, 0.2515, 0.2515], ["W", "4a", 0.5913, 0.5913, 0.5913], ["W", "4a", 0.8509, 0.8509, 0.8509], ["O", "4a", 0.4833, 0.4833, 0.4833], ["O", "4a", 0.7414, 0.7414, 0.7414], ["O", "12b", 0.0381, 0.8058, 0.82], ["O", "12b", 0.0427, 0.3026, 0.1883]]}}, "measured": ["Measured at an unlisted temperature: a = 9.155 Å (Acta Crystallographica C 51, 2210, 1995; COD 1000396). The relaxed volume is 4.3% larger. In the measured cell, the relaxed fractional coordinates put every atom within 0.03 Å of its measured place."], "notes_on_the_results": {"notes": ["Relaxed ZrW₂O₈: space group P2_13, 44 atoms in the primitive cell, 18.19 Å³ per atom, 4.87 g/cm³", "Neighbours: Zr has 6 O (3 at 2.07 and 3 at 2.13 Å) [ZrO₆ octahedron]. W1 has 5 O (1 at 1.72, 3 at 1.83 and 1 at 2.44 Å). W2 has 4 O (1 at 1.75 and 3 at 1.80 Å) [WO₄ tetrahedron]. O1 has 1 W at 1.72 Å. O2 has 2 W at 1.75 and 2.44 Å (180° apart). O3 and O4 have 1 W at 1.80 to 1.83 Å and 1 Zr at 2.07 to 2.13 Å (W–O–Zr 155 to 173°). The shortest Zr–W distance is 3.80 Å.", "Formation energy: −2.511 eV per atom, from hcp Zr (space group P6_3/mmc), bcc W (space group Im-3m) and O₂ molecules.", "Magnetism: no moments survive from a start with parallel spins.", "Band gap (PBE): 3.66 eV, indirect, from R to a point near k = (0.43, 0, 0). The least direct gap is 3.73 eV, at a point near k = (0.43, 0, 0). Here k is in the reciprocal axes of the conventional cell."]}, "run_times": {"this_calculation": ["The learned potential PET-MAD, first guess at the structure, which DFT may not use (44 atoms): 13 s on 4 vCPUs (Intel Xeon).", "PBE single point, 2 runs (44 atoms): 33 s (54 k-points) and 36 s (3×3×3 k-mesh, spin-polarised) on 4 vCPUs (AMD EPYC).", "PBE relaxation (44 atoms, 3×3×3 k-mesh, 8 steps): 21 s on 16 vCPUs (Intel Xeon).", "PBE single point with band energies, 3 runs (44 atoms, 3×3×3 k-mesh): from 18 s (bands at 23 k-points) to 41 s (bands at 34 k-points) on 16 vCPUs (AMD EPYC), summing to 82 s.", "Together these used 33 vCPU-minutes."]}}